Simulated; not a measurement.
{"formula": "C5H9AuBr3N", "space_group": "Pnma", "property": "orbital make-up of the electronic states", "method": {"name": "r²SCAN+rVV10, with Löwdin's projections of the states", "program": "our DFT code", "known_error": "In our tests on 61 crystals, our DFT code and VASP agreed within 0.05 eV on a centre and 1 point on a share nine times in ten, but another choice of orbitals often changes a share by 10 to 60% of itself, and typically moves a centre by 0.1 eV, or by 0.3 for an early metal's d and 0.7 for a metal's p."}, "notes": ["Our DFT code projects the states on free atoms' orbitals, made orthogonal by Löwdin's method, and our own script averages over energy, so counts and shares are approximate.", "A shell's centre is the mean energy of the middle 80% of its filled states, over all its element's atoms, and its marks are the means around their 10% and 90% points. Its count includes its share of the bonds, so a formally empty shell has one too.", "Energies are from the valence-band top, and states are counted down to −12 eV. A shell may have gaps between its marks, so its centre is a mean and needn't be a level. Weight in a distant band can pull a mark far out, and the centre too.", "The shares of the highest filled and the lowest empty state are means over any states that are degenerate with them. Those within 0.3 eV can differ, since a flatter band nearby can outweigh that state.", "The rest of the states lies in shells that aren't named, such as most elements' outer s, or in no orbital, as between the atoms. Most metals' empty p shells aren't projected on, so their neighbours' counts and shares take in part of that weight.", "These states are calculated without spin–orbit coupling, which would split Au 5d and Br 4p."], "caution": "Some of these results are doubtful; see the notes after them.", "values": {"filled_shells": {"N 2p": {"electrons_per_atom": 3.3, "centre_eV": -5.39, "lower_mark_eV": -11.1, "upper_mark_eV": -2.5}, "H 1s": {"electrons_per_atom": 0.7, "centre_eV": -4.92, "lower_mark_eV": -11.7, "upper_mark_eV": -2.7}, "Au 5d": {"electrons_per_atom": 9.1, "centre_eV": -4.11, "lower_mark_eV": -6.3, "upper_mark_eV": -2.0}, "C 2p": {"electrons_per_atom": 3.0, "centre_eV": -4.32, "lower_mark_eV": -8.3, "upper_mark_eV": -2.3}, "Br 4p": {"electrons_per_atom": 5.4, "centre_eV": -1.17, "lower_mark_eV": -3.9, "upper_mark_eV": -0.2}}, "shares_within_0.3_eV_of_the_valence_band_top_percent": {"Br 4p": 93, "Au 5d": 5, "C 2p": 1, "the rest": 1}, "shares_within_0.3_eV_of_the_conduction_band_bottom_percent": {"Br 4p": 55, "Au 5d": 27, "C 2p": 5, "the rest": 13}, "shares_of_the_highest_filled_state_percent": {"Br 4p": 96, "Au 5d": 1, "C 2p": 1, "the rest": 2}, "shares_of_the_lowest_empty_state_percent": {"Br 4p": 53, "Au 5d": 28, "C 2p": 5, "the rest": 13}}, "structure": {"cell": {"a": 9.277, "b": 7.038, "c": 16.295}, "sites": [["N", "4c", 0.1767, 0.25, 0.0547], ["H", "4c", 0.0811, 0.25, 0.2515], ["H", "8d", -0.0834, 0.0746, 0.0557], ["H", "8d", 0.0961, 0.567, 0.8363], ["H", "8d", 0.0453, 0.5564, 0.1144], ["H", "8d", 0.2754, 0.6231, 0.7048], ["Au", "4c", 0.4497, 0.25, 0.944], ["C", "4c", 0.0711, 0.25, 0.1208], ["C", "4c", 0.1575, 0.25, 0.2006], ["C", "4c", 0.2727, 0.25, 0.0099], ["C", "8d", -0.0209, 0.0715, 0.1124], ["Br", "4c", 0.1755, 0.25, 0.6308], ["Br", "4c", 0.0829, 0.25, 0.4249], ["Br", "4c", 0.3121, 0.25, 0.8156]], "relaxed_in": "r²SCAN+rVV10", "starting_structure": "a measured one from the Crystallography Open Database"}, "ground_state": {"method": "r²SCAN+rVV10", "program": "our DFT code", "energy_above_hull_meV_per_atom": 183, "magnetic_order": "none"}, "notes_on_the_results": {"notes": ["What a shell has below the lowest energy that is counted, as in the 2s bands of N, O and F, is left out, so its count can be short. That limit may run through a band here, so the marks and centres of N 2p and H 1s may depend on it.", "The remaining notes are on the crystal's structure and ground state.", "The crystal's relaxation moved far from the starting structure.", "Its volume ends 6% smaller and its cell's a ends 6% shorter than in the measured structure from which it began. The calculation leaves out thermal and zero-point expansion.", "In our tests on crystals of molecules, so narrow a gap in r²SCAN+rVV10 was typically 25 to 40% narrower than HSE06's."]}, "run_times": {"this_property": ["Our DFT code, r²SCAN+rVV10 single point with density of states (76 atoms, 36 k-points, 192-point k-mesh for the density of states): 3.6 min on 16 vCPUs (Intel Xeon)."]}}